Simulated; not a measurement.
{"formula": "HgSnCl2", "space_group": "R-3m", "property": "Bader charges", "method": {"name": "r²SCAN+rVV10, with Bader's analysis of the density", "program": "our DFT code", "known_error": "In our tests on over 100 crystals, our DFT code's and VASP's mean charges of an element differed by 0.01 e in the median, and by about 0.3 e at most, in perchlorates, where our DFT code's match a calculation with all the electrons."}, "notes": ["A Bader charge is not an oxidation state: in a salt it's usually smaller, and in an alloy it also counts how the atoms share the space.", "Our own script averages the atoms' charges, and gives any maximum of the density on a bond between two like atoms of a non-metal or metalloid to those atoms.", "The values leave out spin–orbit coupling.", "The remaining notes are on the crystal's structure and ground state.", "The gap of a halide in r²SCAN+rVV10 is typically 25 to 35% too narrow, by our tests."], "values": {"mean_charges_e": {"Hg": 0.02, "Sn": 1.32, "Cl": -0.67}, "mean_basin_volumes_Å3": {"Hg": 44.8, "Sn": 22.3, "Cl": 31.3}}, "structure": {"cell": {"a": 4.148, "c": 26.133}, "sites": [["Hg", "3a", 0, 0, 0], ["Sn", "3b", 0, 0, 0.5], ["Cl", "6c", 0, 0, 0.2257]], "relaxed_in": "r²SCAN+rVV10", "starting_structure": "a calculated one from the Alexandria database"}, "ground_state": {"method": "r²SCAN+rVV10", "program": "our DFT code", "energy_above_hull_meV_per_atom": 173, "magnetic_order": "none"}, "run_times": {"this_property": ["Our DFT code, r²SCAN+rVV10 single point with Bader charges (4 atoms, 392 k-points): 27 s on 4 vCPUs (Intel Xeon)."]}}